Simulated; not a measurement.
{"formula": "YBi3", "space_group": "Pmm2", "property": "optical response and colour of a metal", "method": {"name": "r²SCAN+rVV10", "program": "dft", "known_error": "In our tests on 21 metals, its reflectance near 633 nm missed the measured one by 4 percentage points in the median, but by 19 to 28 in copper, TiN and AuAl₂, and in an earlier test by 38 in VN."}, "notes": ["The spectrum is that of independent particles, without local fields or spin–orbit coupling. The free electrons' damping isn't calculated, but taken as 0.1 eV. The transitions between bands are smeared by 0.1 eV, and their lifetimes, which would smooth peaks and dips, are left out.", "A reflectance is a flat surface's at normal incidence, and the colour is that of its mirror reflection in daylight. They and ε are means over polarisations. The film is free-standing and has that mean ε, and the sunlight is AM1.5G. The sphere is far smaller than the wavelength, and a value for a range is a mean over photon energy.", "The lowest plasmon is taken as the first energy at which ε₁ rises through zero with an ε₂ under 2, or under 5 if that zero is sharp. The strongest peak of energy loss can lie far higher. Over 8 eV ε₁ often grazes zero, so the plasmon can be many eV wide, and another zero could have counted. Its energy hasn't been tested against measurement."], "structure": {"cell": {"a": 4.518, "b": 6.297, "c": 4.611}, "sites": [["Y", "1a", 0, 0, 0], ["Bi", "1b", 0, 0.5, 0.1383], ["Bi", "1c", 0.5, 0, 0.5101], ["Bi", "1d", 0.5, 0.5, 0.6976]], "relaxed_in": "r²SCAN+rVV10", "starting_structure": "a calculated one from the Alexandria database"}, "values": {"unscreened_plasma_energy_of_free_electrons_eV": 2.04, "least_unscreened_plasma_energy_over_polarisations_eV": 1.32, "polarisation_of_plasmon_and_onset": "along b", "lowest_plasmon_eV": 13.81, "interband_onset_eV": null, "reflectance_percent": {"450 nm": 61, "550 nm": 59, "633 nm": 61, "650 nm": 61}, "permittivity_at_633_nm": {"ε1": -2.5, "ε2": 31}, "interband_ε2": {"0.5 eV": 31, "0.75 eV": 40, "1 eV": 44, "1.25 eV": 41, "1.5 eV": 33, "2 eV": 29, "3 eV": 14, "5 eV": 7.6}, "plasmonic_quality_−ε1/ε2_at_633_nm": 0.08, "colour_CIELAB": {"L*": 81, "a*": 0, "b*": -1, "C*": 1}, "sunlight_absorbed_by_an_opaque_piece_percent": 39, "daylight_through_a_10_nm_film_percent": 16, "width_of_hyperbolic_range_eV": 0.0, "absorption_of_a_small_sphere_in_water_um2_per_um3": {"400 to 700 nm": 12, "700 to 1350 nm": 3.3}, "mean_interband_ε2_from_800_to_2500_nm": 39}, "ground_state": {"method": "r²SCAN+rVV10", "program": "dft", "energy_above_hull_meV_per_atom": 83, "magnetic_order": "none"}, "notes_on_the_results": {"notes": ["The free electrons' plasma energy is 2.04 eV (1.7 along a, 2.8 along b and 1.3 along c). The plasmon is given for light polarised along b, where the crystal conducts best. That polarisation's ε₁ first rises through zero at 0.29 eV, but with an ε₂ of 35 that is too damped to count as a plasmon. The lowest zero that is sharp, or has little loss, is the plasmon at 13.81 eV.", "Up to 8 eV, the mean ε₂ of the transitions between bands has a local peak of 45 at 1.1 eV. For light polarised along b, the ε₂ of the transitions between bands is already over 1 at 0.3 eV, the lowest energy that is looked at, so no onset is given. A clear window, in which it stays under 1 just above the plasmon, is looked for only where the plasmon lies under 5 eV.", "At 633 nm, by axis, ε is −7.1 + 30i along a, 0.55 + 18i along b and −1.1 + 45i along c. Depending on the polarisation, it reflects 64% along a, 51% along b and 66% along c, a contrast of 15 points.", "The absorption of a small sphere of it in water has no strong, clear peak between 0.5 and 5 eV, but rises to 69 μm² per μm³ by 5 eV. The sphere's plasmon needs ε₁ near −3.5 and a small ε₂.", "From 1.10 eV to 2.44 eV, ε₁ is negative for one polarisation and positive for another. But to count as hyperbolic it has to be larger in size than ε₂ in both, and no such range is 0.05 eV wide. Within that stretch it comes nearest at 1.44 eV, where ε is 7.4 + 45i along a, −15 + 22i along b and 35 + 32i along c.", "The remaining notes are on the crystal's structure and ground state.", "Spin–orbit coupling takes the ground state's density of states at the Fermi level from 0.08 to 0.14 per eV per atom."]}, "run_times": {"this_property": ["r²SCAN+rVV10 single point with independent-particle optics (4 atoms, 480 k-points, 240-point k-mesh for the optics, 70 bands, k·p interpolation between the k-points): 53 s on 4 vCPUs (AMD EPYC)."]}}